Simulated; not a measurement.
{"formula": "Cs2PbBe2Se4", "space_group": "C2/m", "property": "refractive index and optical absorption", "method": {"name": "r²SCAN+rVV10 by independent particles, moved to HSE06's gap, without excitons, local fields, phonons or spin–orbit coupling", "program": "dft", "known_error": "In our tests on 54 crystals with direct gaps over 1.2 eV, it missed the refractive index measured below the gap by 3% on average, while Abbe numbers were about a quarter too high, and absorption near the edge was often only half the measured."}, "notes": ["If p, d or f levels of Pb form a band edge, spin–orbit coupling mixes them, which can brighten a weak or forbidden transition, though not one that parity forbids, and can shrink the spread between polarisations.", "The onsets share the error of HSE06's gap. In our tests on 56 compounds of Tl, Pb or Bi, HSE06 without spin–orbit coupling missed the measured gap by 0.5 eV on average, and was usually too wide.", "Coordinates of k are in the reciprocal axes of the conventional cell.", "The remaining notes are on the crystal's structure and ground state.", "Without spin–orbit coupling, the gap in r²SCAN+rVV10 of a compound of Pb, Bi or Po can be far wider than the real one, as it is in PbTe and Bi₂Te₃.", "With spin–orbit coupling a gap in r²SCAN+rVV10 is usually too narrow, so it needn't be nearer the real one than the gap without."], "caution": "Some of these results are doubtful; see the notes after them.", "values": {"refractive_index_at_long_wavelengths": 2.43, "electronic_permittivity": 5.92, "refractive_index_at_589_nm": 2.64, "refractive_index_at_589_nm_by_polarisation": {"at 36° from c": 2.49, "along b": 2.61, "at 16° from a": 2.83}, "birefringence_at_long_wavelengths": 0.214, "birefringence_at_589_nm": 0.341, "abbe_number": null, "onset_of_direct_absorption_at_1_per_μm_eV": 2.39, "onset_above_band_gap_eV": 0.61, "onset_of_direct_absorption_at_10_per_μm_eV": 3.59, "direct_absorption_at_589_nm_per_μm": 0.19, "efficiency_of_an_ideal_solar_cell_0.5_μm_thick_by_direct_absorption_percent": 11.4}, "structure": {"cell": {"a": 15.956, "b": 4.03, "c": 8.336, "beta": 110.74}, "sites": [["Cs", "4i", 0.1324, 0, 0.524], ["Pb", "2a", 0, 0, 0], ["Be", "4i", 0.323, 0, 0.0343], ["Se", "4i", 0.2074, 0, 0.1362], ["Se", "4i", 0.4573, 0, 0.2286]], "relaxed_in": "r²SCAN+rVV10", "starting_structure": "a calculated one from the Alexandria database"}, "ground_state": {"method": "r²SCAN+rVV10", "program": "dft", "energy_above_hull_meV_per_atom": 53, "magnetic_order": "none"}, "notes_on_the_results": {"notes": ["Every transition is moved up by 0.37 eV, which makes the least direct gap 2.10 eV, as in HSE06. The band gap in HSE06 is 1.78 eV, and without phonons nothing is absorbed between the two.", "The transition across r²SCAN+rVV10's least direct gap, at a point near k = (0, 0.11, 0.47), is weak: its Kane energy 2|p|²/m is 0.24 eV, as a mean over polarisations. The first transition at that point whose mean Kane energy is 1 eV or more lies 1.72 eV higher.", "Some polarisation reaches 1 per μm at 2.13 eV, and at 2.82 eV all of them do, a spread of 0.69 eV. The first polarisation lies at 6° from a and the last at 31° from a, 26° apart. In between, the strongest absorption falls back to 1.6 per μm, at 2.82 eV.", "Up to 9 eV, the mean ε₂, smoothed by 0.1 eV, has a peak of 9.6 at 4.6 eV.", "Light of 589 nm lies above the direct gap, so the index there is the real part of a complex one, which we haven't tested and which can change fast with the wavelength. The mean index rises by 0.1529 from 656 to 486 nm, for an Abbe number of 10.8, which doesn't count, since the crystal absorbs at or near those wavelengths.", "Sunlight (AM1.5G) offers 20.2 mA/cm² above the band gap of 1.78 eV, of which a film 500 nm thick on a mirror, with no reflection at its front, absorbs 8.5 by direct transitions. With only the radiative loss of a perfect absorber with that gap, a film's efficiency would be 11.4%. With so indirect a gap a real film also absorbs with a phonon's help, as silicon does, and could be far more efficient.", "Spin–orbit coupling, which is left out, narrows the least direct gap by 0.17 eV, and may move the onsets by as much. The absorption at 589 nm could then be much stronger."]}, "run_times": {"this_property": ["HSE06 single point with band energies (9 atoms, 80 k-points, bands at 4 k-points): 51 s on 16 vCPUs (Intel Xeon).", "r²SCAN+rVV10 single point with independent-particle optics (9 atoms, 80 k-points, 95 bands, k·p interpolation between the k-points): 96 s on 4 vCPUs (Intel Xeon).", "r²SCAN+rVV10 single point with independent-particle optics (9 atoms, 80 k-points, 1 k-point for the optics, 17 empty bands): 52 s on 4 vCPUs (Intel Xeon).", "Together these used 23 vCPU-minutes."]}}